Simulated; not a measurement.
{"formula": "InSe", "space_group": "R3m", "property": "phonon-limited carrier mobility", "of": {"carriers": "holes"}, "method": {"name": "Iterated Boltzmann equation with all phonons and electron–phonon matrix elements in PBEsol at the structure given, dipoles and quadrupoles included, on bands that our own script fitted to HSE06's, with spin–orbit coupling in the bands but not in the permittivities", "program": "ABINIT 10.8.3, and our DFT code for HSE06's bands", "known_error": "It leaves out defects, dopants and two-phonon scattering, and in our tests on ten mobilities it gave 0.7 to 3.2 times the measured value, and typically 1.7 times. None of those ten was across layers, where GaSe's electrons got 5 to 6.5 times their measured mobility."}, "notes": ["The conductivity mass is the harmonic mean over three axes.", "Values without an axis are means over directions.", "The acoustic phonons' share is that of the resistivity's mean over directions, on the coarser mesh of wavevectors."], "caution": "Some of these results are doubtful; see the notes after them.", "structure": {"cell": {"a": 4.019, "c": 25.252}, "sites": [["In", "3a", 0, 0, 0], ["In", "3a", 0, 0, 0.1103], ["Se", "3a", 0, 0, 0.2832], ["Se", "3a", 0, 0, 0.4938]], "relaxed_in": "r²SCAN+rVV10", "starting_structure": "a calculated one from the Materials Project"}, "values": {"drift_mobility_300K_cm2_per_V_s": 150, "drift_mobility_by_axis_300K_cm2_per_V_s": {"a": 48, "c": 360}, "weighted_mobility_300K_cm2_per_V_s": 67, "diffusion_coefficient_300K_cm2_per_s": 3.9, "momentum_relaxation_time_300K_fs": 29, "acoustic_branches_share_of_resistance_to_nearest_5_percent": 15, "conductivity_mass_300K_in_electron_masses": 0.33, "conductivity_mass_by_axis_300K_in_electron_masses": {"a": 1.4, "c": 0.13}, "density_of_states_mass_of_all_valleys_300K_in_electron_masses": 0.58, "effective_density_of_states_300K_1e19_per_cm3": 1.1, "modelled_seebeck_coefficient_at_1e18_per_cm3_300K_microvolt_per_K": 390, "modelled_highest_power_factor_300K_microwatt_per_cm_K2": 8.9, "electronic_permittivity": 7.1, "static_permittivity": 9.6, "highest_phonon_energy_meV": 28}, "ground_state": {"method": "r²SCAN+rVV10", "program": "our DFT code", "energy_above_hull_meV_per_atom": 0, "magnetic_order": "none"}, "notes_on_the_results": {"notes": ["The holes lie in one valley at the zone-boundary point k = (0, 0, 1.5) in the cell's reciprocal vectors.", "The permittivities are PBEsol's, with its gap widened by 0.83 eV, as much as HSE06 widens it between PBEsol's edges. 1/ε∞ − 1/ε₀, together with the polar phonons' energy, sets how strongly those of long wavelength scatter. At shorter wavelengths the scattering keeps more of PBEsol's own screening.", "The Seebeck coefficient and the power factor are from a model with these carriers alone, in which the conductivity is a power of the energy, fitted to the Boltzmann equation's solution. The power factor is the highest within the doping that the model covers, at about 2 × 10¹⁹ per cm³. The model leaves out scattering by dopants, screening by their carriers, and phonon drag. In our tests on 19 samples of seven crystals, within the doping that it covers, it gave 0.3 to 1.4 times the measured Seebeck coefficients, and typically 0.8 times. It gave 1.2 to 6 times four measured power factors. With a third as many wavevectors the power factor is 10% higher.", "With PBEsol's own bands (conductivity mass 0.22 mₑ) and electronic permittivity (8.4), the mobility would be about 1.8 times as high. With a third as many wavevectors for the carriers, the mobility is 10% higher, so a finer mesh would probably lower it further. That is for the mean. The coarser mesh gives 52 in the basal plane and 400 along c.", "PBEsol's direct gap at the edge is only 0.28 eV, so it mixes the valence and conduction states too much, which tends to make the mobility too high.", "The phonon that bends the layers is hard to interpolate, and its speed wasn't corrected, so the scattering by it may be wrong.", "The remaining notes are on the crystal's structure and ground state.", "At its size, the gap in r²SCAN+rVV10 is typically 20 to 40% too narrow, by our tests, and can be under half the real one."]}, "run_times": {"this_property": ["ABINIT, PBEsol search for band valleys with its ground state (4 atoms, bands with spin–orbit coupling): 7.2 min on 32 vCPUs (Intel Xeon).", "ABINIT, PBEsol DFPT electron–phonon coupling with its ground state and iterative Boltzmann mobilities (4 atoms, 4×4×4 q-mesh, k-meshes up to 40×40×40 near the band edge, bands with spin–orbit coupling): 2.1 h on 60 vCPUs (AMD EPYC)."]}}